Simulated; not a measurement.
{"formula": "BaCuCrSe3", "space_group": "P2_1/m", "property": "Bader charges", "method": {"name": "r²SCAN, with Bader's analysis of the density", "program": "our DFT code", "known_error": "In our tests on over 100 crystals, our DFT code's and VASP's mean charges of an element differed by 0.01 e in the median, and by about 0.3 e at most, in perchlorates, where our DFT code's match a calculation with all the electrons."}, "notes": ["Sites are numbered by element in the order of the structure's list, and are given only where an element's atoms differ by 0.05 e or more.", "A Bader charge is not an oxidation state: in a salt it's usually smaller, and in an alloy it also counts how the atoms share the space.", "Our own script averages the atoms' charges, and gives any maximum of the density on a bond between two like atoms of a non-metal or metalloid to those atoms.", "The remaining notes are on the crystal's structure and ground state.", "r²SCAN can choose the wrong magnetic order, or give one to a crystal that really has none."], "caution": "The crystal's structure or ground state is in some doubt; see the notes after the results.", "values": {"mean_charges_e": {"Ba": 1.43, "Cu": 0.32, "Cr": 1.28, "Se": -1.01}, "charges_of_unlike_sites_e": {"Se1": -1.06, "Se2": -0.99, "Se3": -0.97}, "mean_basin_volumes_Å3": {"Ba": 26.6, "Cu": 13.1, "Cr": 11.2, "Se": 29.7}}, "structure": {"cell": {"a": 8.128, "b": 3.98, "c": 9.095, "beta": 107.73}, "sites": [["Ba", "2e", 0.2109, 0.25, 0.2603], ["Cu", "2e", 0.0742, 0.25, 0.5864], ["Cr", "2e", 0.6707, 0.25, 0.149], ["Se", "2e", 0.1244, 0.25, 0.866], ["Se", "2e", 0.5369, 0.25, 0.858], ["Se", "2e", 0.7575, 0.25, 0.4471]], "relaxed_in": "r²SCAN", "starting_structure": "a calculated one from the Alexandria database"}, "ground_state": {"method": "r²SCAN", "program": "our DFT code", "energy_above_hull_meV_per_atom": 17, "magnetic_order": "antiferromagnetic"}, "notes_on_the_results": {"notes": ["The remaining notes are on the crystal's structure and ground state.", "Without a U, the gap in r²SCAN of a compound with moments on an open d shell can be several times too narrow."]}, "run_times": {"this_property": ["Our DFT code, r²SCAN single point with Bader charges (24 atoms, 72 k-points, spin-polarised): 54 s on 16 vCPUs (AMD EPYC)."]}}